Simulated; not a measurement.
{"formula": "InHfNbO6", "space_group": "P-31c", "property": "relaxed structure and formation energy", "method": {"name": "r²SCAN", "program": "dft", "known_error": "On oxides and halides in our tests, it missed measured formation enthalpies by 0.07 eV per atom and volumes by 1% on average. Its competing phases and elements may have used any of our builds. Put on one zero, their energies agreed within 0.13 meV per atom in nine of ten, but about one magnetic run in fifty ended in another state."}, "notes": ["A learned potential took the relaxation's first steps, and DFT finished it. No distortion of lower symmetry was looked for, except any that an order of spins or orbitals brings, so the crystal may be unstable against one.", "The values with spin–orbit coupling rest on a further run, with no atom moved. All the others leave it out.", "The hull is built from a list of measured and predicted phases of these elements, in the same method. Most of those were relaxed by a learned potential and then loosely by DFT, which in a few left the potential's cell as it was.", "In our tests the cohesive energies of 22 transition metals missed by 0.4 eV per atom on average, and a compound carries its elements' errors in proportion.", "Our list of phases has no other structure of this formula, so none was compared.", "In a wide-gap oxide of Ti, V, Nb, Ta, Mo or W, the gap in r²SCAN is typically 0 to 15% below the measured edge of absorption, by our tests."], "values": {"formation_energy_eV_per_atom": -2.84, "energy_above_hull_meV_per_atom": 101, "cohesive_energy_eV_per_atom": 6.42, "band_gap_eV": 3.24, "gap_is_direct": false, "least_direct_gap_eV": 3.38, "density_g_per_cm3": 7.22, "volume_Å3_per_atom": 12.33, "magnetic_order": "none", "formation_energy_with_spin_orbit_eV_per_atom": -2.838, "band_gap_with_spin_orbit_eV": 3.24, "least_direct_gap_with_spin_orbit_eV": 3.38, "dimensions_of_bonding": 3, "is_polar": false, "nearest_neighbours_Å": {"Nb–O": 1.99, "Hf–O": 2.08, "In–O": 2.21}, "neighbours": {"In": "6 O at 2.21 Å [InO₆ octahedron]", "Hf": "6 O at 2.08 Å [HfO₆ octahedron, angles 80 to 96°]", "Nb": "6 O at 1.99 Å [NbO₆ octahedron, angles 84 to 94°]", "O": "1 Nb at 1.99 Å, 1 Hf at 2.08 Å and 1 In at 2.21 Å"}, "shortest_distances_of_other_pairs_Å": {"Hf–Nb": 3.06, "In–Hf": 3.82, "In–Nb": 3.82}, "lowest_mixture_of_other_formulas": [{"formula": "InNbO4", "space_group": "P2/c", "share_of_atoms": 0.667, "formation_energy_eV_per_atom": -2.51, "structure_is_from": "the Materials Project"}, {"formula": "HfO2", "space_group": "P2_1/c", "share_of_atoms": 0.333, "formation_energy_eV_per_atom": -3.802, "structure_is_from": "the Materials Project"}], "energy_above_that_mixture_meV_per_atom": 101}, "structure": {"cell": {"a": 5.307, "c": 9.1}, "sites": [["In", "2b", 0, 0, 0], ["Hf", "2c", "1/3", "2/3", 0.25], ["Nb", "2d", "2/3", "1/3", 0.25], ["O", "12i", 0.0124, 0.3535, 0.6331]], "relaxed_in": "r²SCAN", "before_relaxation": {"source": "a calculated one from the Alexandria database", "space_group": "P-31c", "cell": {"a": 5.356, "c": 9.251}, "sites": [["In", "2b", 0, 0, 0], ["Hf", "2c", "1/3", "2/3", 0.25], ["Nb", "2d", "2/3", "1/3", 0.25], ["O", "12i", 0.0092, 0.3525, 0.6335]]}}, "notes_on_the_results": {"notes": ["Through its 6 O, In shares corners with 6 Hf and 6 Nb. Through its 6 O, Hf shares edges with 3 Nb, and corners with 6 In. Through its 6 O, Nb shares edges with 3 Hf, and corners with 6 In.", "The formation energy is relative to tetragonal In, hcp Hf, bcc Nb and O₂ molecules.", "No moments survive from a start with parallel spins.", "The band gap is indirect, from Γ to a point near k = (0.33, 0.33, 0.47). The least direct gap lies at a point near k = (0.66, −0.33, 0.41). Here k is in the reciprocal axes of the conventional cell."]}, "run_times": {"relaxation_and_ground_state": ["The learned potential PET-MAD, first guess at the structure, which DFT may not use (18 atoms): 17 s on 4 vCPUs (AMD EPYC).", "r²SCAN single point, 3 runs (18 atoms): from 9 s (48 k-points) to 16 s (196 k-points) on 4 vCPUs, summing to 39 s.", "r²SCAN relaxation (18 atoms, 48 k-points, 5 steps): 15 s on 4 vCPUs (AMD EPYC).", "r²SCAN single point with band energies (18 atoms, 48 k-points, bands at 52 k-points): 8 s on 16 vCPUs (AMD EPYC).", "r²SCAN single point with band energies, 2 runs (18 atoms, 48 k-points): 13 s (bands at 42 k-points) and 15 s (bands at 28 k-points) on 4 vCPUs.", "r²SCAN+SOC single point with band energies (18 atoms, 48 k-points, bands at 12 k-points): 11 s on 16 vCPUs (AMD EPYC).", "Together these used 12 vCPU-minutes."]}}